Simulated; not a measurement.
{"formula": "Y4Fe4Co12B3C", "space_group": "P-6m2", "property": "magnetocrystalline anisotropy and orbital moments", "method": {"name": "r²SCAN with spin–orbit coupling, in the projected form, by second variation, summed by tetrahedra, without the spins' canting", "program": "dft", "known_error": "On 20 ferromagnetic metals in our tests, given their measured structures and orders, it had the measured easy direction for 16 and the anisotropy constant within a factor of two for 10, but another order can reverse its sign. r²SCAN has no unique form for spins that can tilt. On 60 random magnets with small cells, in the DFT code but with smearing, older PAW data and coarser k-meshes, the spin–orbit part in its multicollinear form, which we trust less, differed from the projected form's by a median of 21%, and had the other sign for 6."}, "notes": ["The anisotropy is for 0 K, and includes the dipolar energy. We haven't tested the orbital moments against measurements.", "The remaining notes are on the crystal's structure and ground state.", "r²SCAN puts the magnetic metals Cr, Fe and Co too low in energy beside many of their compounds, so one that has been made can seem unstable, most of all where that element is among its competing phases.", "r²SCAN can give a metal moments that are too large, or that the real one lacks, and can choose the wrong order."], "caution": "The crystal's structure or ground state is in some doubt; see the notes after the results.", "values": {"anisotropy_constant_MJ_per_m3": -0.18, "anisotropy_energy_meV_per_magnetic_atom": -0.021, "easy_plane_at_right_angles_to": "c", "direction_is_clear_of_the_k_point_error": false, "orbital_moments_μB": {"spins along c": {"Y3": -0.011, "Fe1": 0.047, "Fe2": 0.045, "Co1": 0.079, "Co2": 0.061}, "spins along a": {"Y3": -0.009, "Fe1": 0.054, "Fe2": 0.055, "Co1": 0.069, "Co2": 0.059}}}, "structure": {"cell": {"a": 5.065, "c": 13.483}, "sites": [["Y", "1a", 0, 0, 0], ["Y", "1b", 0, 0, 0.5], ["Y", "2g", 0, 0, 0.2524], ["Fe", "2h", "1/3", "2/3", 0.2533], ["Fe", "2i", "2/3", "1/3", 0.2515], ["Co", "6n", 0.4999, 0.5001, 0.1075], ["Co", "6n", 0.5021, 0.4979, 0.3979], ["B", "1c", "1/3", "2/3", 0], ["B", "1d", "1/3", "2/3", 0.5], ["B", "1e", "2/3", "1/3", 0], ["C", "1f", "2/3", "1/3", 0.5]], "relaxed_in": "r²SCAN", "starting_structure": "a calculated one from the Materials Project"}, "ground_state": {"method": "r²SCAN", "program": "dft", "energy_above_hull_meV_per_atom": 106, "magnetic_order": "antiferromagnetic", "kind_of_order_is_decided_in_this_method": false}, "notes_on_the_results": {"notes": ["In the calculated order, spins are parallel out to 2.56 Å, and opposed in all of the Co2–Co2 pairs at 2.75 Å and in all of the Co1–Co1 pairs at 2.90 Å. An element's sites are numbered as they come in the structure. The real crystal's pattern can be another.", "Spin–orbit coupling is added to the collinear state by second variation. In r²SCAN the spin moments within atomic spheres are Y3 ±0.23, Fe1 ±2.96, Fe2 ±2.96, Co1 ±1.43, Co2 ±1.27 μB. The magnetic atoms are taken to be those of Fe1, Fe2, Co1 and Co2.", "The spins come out lying in the plane at right angles to c. Along c they cost 0.021 meV per magnetic atom more, so K = −0.182 MJ/m³, to within about 0.395 from the k-points and how they are summed. K is too near its error, so which direction is easier isn't settled.", "In meV per magnetic atom, the energy along a less that along c is made of −0.080 from spin–orbit coupling in second variation with smearing, +0.092 from removing the smearing and −0.034 from the dipolar fields between the atoms (without a sample's shape). Half the change in each element's spin–orbit energy is Y −0.006, Fe −0.076, Co +0.000, B +0.000, C +0.000. That splits what two elements cause together equally between them, and would add up to the first part if second order were exact. The shares leave out what removing the smearing adds, so they are at best a rough guide to which element causes the anisotropy.", "Orbital moments are means over a site's atoms, projected on orthogonalised (Löwdin) atomic orbitals, in second variation, and positive where parallel to the atom's spin.", "The dipolar part is summed over the spin density of the run without spin–orbit coupling. It leaves out each atom's field on itself, taking an atom to be all the points that lie nearest to it. With touching spheres as the atoms, it would be −0.032 meV per magnetic atom, in place of −0.034.", "In its projected form, r²SCAN sees the spin density only along the direction that is being tested, so a tilt of the spins away from that direction has no exchange field. Symmetry lets the spins cant when they lie along some of these directions. The projected form leaves out the energy of that canting, which can exceed the whole anisotropy, and reverse its sign.", "The finest k-mesh has 5,184 points. The directions' energies are summed on it by tetrahedra, which have no smearing but converge more slowly with the k-mesh. The density, the spin and orbital moments and the elements' shares have a Gaussian smearing of 0.1 eV. The PAW data and the cutoff, of 561 eV, are the defaults of the DFT code.", "The remaining notes are on the crystal's structure and ground state.", "The magnetic order is undecided, since the lowest states are too close to rank with confidence."]}, "run_times": {"this_property": ["r²SCAN single point (24 atoms, 192 k-points, spin-polarised): 1.9 min on 8 vCPUs (Intel Xeon).", "NumPy and SciPy, dipolar sum over the spin density: 11 s on 8 vCPUs (Intel Xeon).", "r²SCAN single point with force-theorem magnetic anisotropy, continued from the converged state, 2 runs (24 atoms, 192 k-points, spin-polarised): 17 min (1,536-point k-mesh for the non-self-consistent bands) and 36 min (5,184-point k-mesh for the non-self-consistent bands) on 8 vCPUs (Intel Xeon).", "Together these used 7.4 vCPU-hours."]}}